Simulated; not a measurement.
{"formula": "Rh4IrPt5", "space_group": "P-1", "property": "electric field gradients and quadrupole couplings", "method": {"name": "r²SCAN", "program": "dft", "known_error": "These runs use's own PAW data, which differ from the ground state's."}, "notes": ["The gradients are for atoms at rest. Vzz is the tensor's principal value of largest size. A coupling is the size of eQVzz/h, for the isotope's tabulated quadrupole moment Q (Stone, IAEA, INDC(NDS)-0833, 2021). A site's number counts its element's sites in the structure's order.", "Spin–orbit coupling is left out, which can move the gradients at and beside Ir and Pt. In our tests it moved some heavy elements' by next to nothing, and Bi's in Bi₂Se₃ by over half."], "caution": "Some of these results are doubtful; see the notes after them.", "structure": {"cell": {"a": 4.745, "b": 5.482, "c": 6.124, "alpha": 77.06, "beta": 75.06, "gamma": 73.22}, "sites": [["Rh", "2i", 0.2018, 0.2965, 0.5999], ["Rh", "2i", 0.4027, 0.0965, 0.198], ["Ir", "1a", 0, 0, 0], ["Pt", "1c", 0, 0.5, 0], ["Pt", "2i", 0.2002, 0.8014, 0.6041], ["Pt", "2i", 0.3916, 0.6051, 0.2023]], "relaxed_in": "r²SCAN", "starting_structure": "a calculated one from the Alexandria database"}, "values": {"sites": {"Rh1": {"Vzz_1e21_V_per_m2": -0.98, "asymmetry": 0.96}, "Rh2": {"Vzz_1e21_V_per_m2": -1.26, "asymmetry": 0.25}, "Ir": {"Vzz_1e21_V_per_m2": 2.29, "asymmetry": 0.57, "Vzz_axis": "towards a neighbouring Rh", "isotope": "191Ir", "quadrupole_coupling_size_MHz": 45.3, "highest_NQR_line_MHz": 23.8}, "Pt1": {"Vzz_1e21_V_per_m2": 1.37, "asymmetry": 0.68}, "Pt2": {"Vzz_1e21_V_per_m2": -2.31, "asymmetry": 0.82}, "Pt3": {"Vzz_1e21_V_per_m2": -2.51, "asymmetry": 0.78}}}, "ground_state": {"method": "r²SCAN", "program": "dft", "energy_above_hull_meV_per_atom": 26, "magnetic_order": "none"}, "notes_on_the_results": {"notes": ["By Löwdin's projections in the DFT code, Ir's d orbitals hold 7.83 electrons, and dxy + dx²−y² − (dxz + dyz)/2 − dz² is +0.01, with z along the axis of Vzz. These counts move charge from anions to cations, so they compare only between sites with like neighbours, and to about 0.03 electron. A positive imbalance makes Vzz more positive, but uneven p orbitals, which aren't counted, often outweigh it.", "The gradient at Pt1, Pt2 and Pt3 is what is left of large parts that cancel.", "The gradient at Ir is less sure than the known error says.", "At Rh1, Rh2, Pt1, Pt2 and Pt3, a coarser mesh of k-points may change the gradient by up to a quarter, or by 0.04 × 10²¹ V/m² where it is small.", "We haven't compared a gradient at Pt1, Pt2 and Pt3 with measurement, so the known error doesn't cover it.", "Where the asymmetry is near 1, Vzz's sign and axis say little."]}, "run_times": {"this_property": ["r²SCAN single point with electric field gradients (10 atoms, 2,652 k-points): 2.5 min on 16 vCPUs (Intel Xeon).", "r²SCAN single point with electric field gradients on a coarser k-mesh as a check (10 atoms, 1,386 k-points): 47 s on 16 vCPUs (Intel Xeon).", "r²SCAN single point (10 atoms, 616 k-points): 37 s on 16 vCPUs (AMD EPYC).", "Together these used 63 vCPU-minutes."]}}